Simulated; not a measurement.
{"formula": "Sr3(BO3)P", "space_group": "P6_3/mmc", "property": "Bader charges", "method": {"name": "r²SCAN, with Bader's analysis of the density", "program": "our DFT code", "known_error": "In our tests on over 100 crystals, our DFT code's and VASP's mean charges of an element differed by 0.01 e in the median, and by about 0.3 e at most, in perchlorates, where our DFT code's match a calculation with all the electrons."}, "notes": ["A Bader charge is not an oxidation state: in a salt it's usually smaller, and in an alloy it also counts how the atoms share the space.", "Our own script averages the atoms' charges, and gives any maximum of the density on a bond between two like atoms of a non-metal or metalloid to those atoms.", "The remaining notes are on the crystal's structure and ground state.", "The gap in r²SCAN is typically 20 to 30% too narrow, by our tests."], "structure": {"cell": {"a": 5.262, "c": 12.742}, "sites": [["Sr", "2b", 0, 0, 0.25], ["Sr", "4f", "1/3", "2/3", 0.6009], ["B", "2c", "1/3", "2/3", 0.25], ["P", "2a", 0, 0, 0], ["O", "6h", 0.4845, 0.969, 0.25]], "relaxed_in": "r²SCAN", "starting_structure": "a measured one from the Crystallography Open Database"}, "values": {"mean_charges_e": {"Sr": 1.53, "B": 2.4, "P": -2.11, "O": -1.63}, "mean_basin_volumes_Å3": {"Sr": 18.9, "B": 1.7, "P": 47.5, "O": 15.6}}, "ground_state": {"method": "r²SCAN", "program": "our DFT code", "energy_above_hull_meV_per_atom": 0, "magnetic_order": "none"}, "run_times": {"this_property": ["Our DFT code, r²SCAN single point with Bader charges (16 atoms, 147 k-points): 10 s on 4 vCPUs (AMD EPYC)."]}}